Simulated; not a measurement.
{"formula": "PbSO4", "space_group": "Pnma", "property": "relaxed structure and ground state", "method": {"name": "PBE", "program": "VASP 6.6.1", "in_general": "The crystal is relaxed with density functional theory in VASP, a plane-wave PAW code, using PBE, a GGA functional, with spin. DFT starts from a learned potential's guess (PET-MAD or PET-OMat) where that lies near the starting structure, and from the starting structure too where the guess goes far. A few collinear magnetic orders are tried wherever a moment survives, and the relaxation keeps the starting symmetry unless such an order lowers it. All this is at 0 K, for perfectly ordered crystals, without zero-point energy, spin–orbit coupling, a Hubbard U or long-range dispersion forces. VASP gives the energies, forces and stresses, and our own optimiser moves the atoms and the cell, with the stress corrected for the finite cutoff.", "caveats": ["Spin–orbit coupling, which is left out, may narrow this gap. In our tests on 186 insulators with lead, pooled over methods from PBE and r²SCAN to hybrids and G₀W₀, it took 0.3 eV off the gap in the median, and up to 1.4."]}, "values": {"volume_Å3_per_atom": 14.11, "density_g_per_cm3": 5.95, "formation_energy_eV_per_atom": -1.423, "band_gap_eV": 4.0, "least_direct_gap_eV": 4.18, "magnetic_order": "none"}, "structure": {"cell": {"a": 8.581, "b": 5.53, "c": 7.135}, "sites": [["Pb", "4c", 0.1991, 0.25, 0.1761], ["S", "4c", 0.064, 0.25, 0.6798], ["O", "4c", 0.1932, 0.25, 0.5387], ["O", "4c", 0.4076, 0.25, 0.9066], ["O", "8d", 0.0815, 0.0284, 0.8019]], "relaxed_in": "PBE", "starting_structure": "a measured one from the Crystallography Open Database", "before_relaxation": {"space_group": "Pnma", "cell": {"a": 8.48, "b": 5.398, "c": 6.958}, "sites": [["Pb", "4c", 0.1878, 0.25, 0.1672], ["S", "4c", 0.0638, 0.25, 0.6837], ["O", "4c", 0.1928, 0.25, 0.5474], ["O", "4c", 0.4079, 0.25, 0.9047], ["O", "8d", 0.0809, 0.0253, 0.809]]}}, "measured": ["Measured at an unlisted temperature: a = 8.480 Å, b = 5.398 Å and c = 6.958 Å (Antao, American Mineralogist, 2012; COD 9015524). The relaxed volume is 6.3% larger. In the measured cell, the relaxed fractional coordinates put every atom within 0.12 Å of its measured place."], "notes_on_the_results": {"notes": ["Relaxed PbSO₄: space group Pnma, 24 atoms in the primitive cell, 14.11 Å³ per atom, 5.95 g/cm³", "Neighbours: Pb has 10 O at 2.59 to 3.11 Å [2 more O at 3.34 Å]. S has 4 O (1 at 1.48, 1 at 1.50 and 2 at 1.51 Å). O1 has 1 S at 1.50 Å and 3 Pb (1 at 2.59 and 2 at 3.08 Å). O2 has 1 S at 1.48 Å and 1 Pb at 2.63 Å (S–O–Pb 158°). O3 has 1 S at 1.51 Å and 2 Pb at 2.59 and 2.86 Å. The shortest Pb–S distance is 3.43 Å.", "Formation energy: −1.423 eV per atom, from fcc Pb (space group Fm-3m), orthorhombic S₈ (space group Fddd) and O₂ molecules.", "Magnetism: no moments survive from a start with parallel spins.", "Band gap (PBE): 4.00 eV, indirect, from a point near k = (0, 0.28, 0) to the zone-boundary point k = (0, 0.5, 0.5). The least direct gap is 4.18 eV, at the zone-boundary point k = (0, 0.5, 0.5). Spin–orbit coupling, which is left out, may narrow this gap. In our tests on 186 insulators with lead, pooled over methods from PBE and r²SCAN to hybrids and G₀W₀, it took 0.3 eV off the gap in the median, and up to 1.4. Here k is in the reciprocal axes of the conventional cell."]}, "run_times": {"this_calculation": ["VASP, PBE single point (24 atoms, 16 k-points, spin-polarised, light settings): 83 s on 32 vCPUs (AMD EPYC).", "The learned potential PET-OMat, finite-difference Hessian to precondition DFT's relaxation, 2 runs (24 atoms): 9 to 10 s each on 4 vCPUs (Intel Xeon).", "VASP, PBE relaxation, 2 runs (24 atoms): 4.3 min (16 k-points, 6 steps) and 4.6 min (72 k-points, 3 steps) on 32 vCPUs.", "VASP, PBE single point with band energies (24 atoms, 36 k-points, bands at 80 k-points): 4.0 min on 32 vCPUs (Intel Xeon).", "Together these used 7.7 vCPU-hours."]}}